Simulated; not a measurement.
{"formula": "MgCrO4", "space_group": "C2/m", "property": "phonon spectrum", "method": {"name": "harmonic phonons by finite displacements in r²SCAN", "program": "The DFT code for the forces and phonopy 4.13 for the interpolation, with our own scripts for the force constants and sums", "known_error": "In our tests of r²SCAN on insulators without moments, the highest optical frequency at Γ, without any longitudinal shift, was typically 1.3% from the measured one (91 crystals) and the entropy at 298 K 1.2% (62), with nine in ten within about 6 and 4%, but one soft polar mode was 30% too low."}, "notes": ["The force constants are from frozen waves at 6 distinct wavevectors, on a superlattice that is at least 13 Å across.", "The LO–TO splitting is from Born charges and ε∞ found by perturbation theory with r²SCAN.", "The optical frequencies at Γ are without the shift of the longitudinal modes.", "The sums over the modes are given whether or not the crystal survives to each temperature, and leave out anharmonicity and thermal expansion.", "An instability between the calculated wavevectors could be missed, as could a weak one to a uniform strain.", "The Debye temperature is that of a Debye spectrum with the same mean frequency, and can lie far from the usual one, which rests on the sound waves.", "The dispersion's lines are in the reciprocal axes of the conventional cell, and run from Γ up to the wave that doubles the primitive cell. A point with * is interpolated, which is least sure for the lowest branches, and can make a real mode imaginary. At ζ = 0 the longitudinal modes have their shift for that direction.", "Wavevectors q are in the reciprocal axes of the conventional cell.", "The remaining notes are on the crystal's structure and ground state.", "A real form can lie above another if it is made at high pressure or temperature. DFT can also misrank two forms, as r²SCAN puts rutile above anatase, and hcp Co above bcc.", "In a chromate or an alkali metal's vanadate, the gap in r²SCAN can be too wide, as four were by 15 to 23% in our tests."], "structure": {"cell": {"a": 9.92, "b": 9.125, "c": 6.743, "beta": 103.89}, "sites": [["Mg", "4g", 0, 0.1806, 0], ["Mg", "4i", 0.2043, 0, 0.3641], ["Cr", "4h", 0, 0.2551, 0.5], ["Cr", "4i", 0.2754, 0, 0.9108], ["O", "4i", 0.143, 0, 0.0373], ["O", "4i", 0.2135, 0, 0.6667], ["O", "8j", 0.0441, 0.1556, 0.3167], ["O", "8j", 0.133, 0.3533, 0.6038], ["O", "8j", 0.136, 0.3524, 0.0233]], "relaxed_in": "r²SCAN", "starting_structure": "a calculated one from the Materials Project"}, "values": {"has_imaginary_modes": false, "highest_frequency_cm-1": 1087, "optical_frequencies_at_gamma_cm-1": [40, 63, 89, 104, 105, 108, 114, 122, 136, 146, 156, 160, 179, 189, 192, 197, 202, 211, 215, 218, 219, 289, 294, 298, 315, 316, 328, 328, 331, 333, 338, 343, 345, 350, 350, 355, 357, 370, 378, 379, 387, 395, 405, 406, 411, 412, 413, 422, 427, 437, 450, 458, 462, 763, 801, 849, 869, 898, 899, 970, 984, 990, 995, 997, 999, 1002, 1015, 1026, 1029], "highest_longitudinal_frequency_at_gamma_cm-1": 1087, "frequencies_at_zone_boundary_cm-1": {"q = (1, 0, 1/2)": [28, 50, 73, 94, 94, 114, 125, 131, 132, 155, 162, 164, 170, 179, 193, 194, 196, 198, 214, 227, 228, 247, 248, 255, 269, 273, 276, 278, 283, 285, 299, 310, 312, 336, 347, 351, 357, 357, 363, 374, 374, 375, 393, 393, 408, 410, 422, 423, 432, 440, 442, 444, 450, 451, 456, 466, 763, 787, 851, 857, 894, 914, 968, 968, 974, 980, 983, 989, 1026, 1047, 1051, 1061], "q = (0, 0, 1/2)": [32, 57, 74, 75, 79, 86, 93, 111, 111, 131, 144, 148, 152, 157, 169, 181, 182, 200, 204, 217, 217, 232, 239, 263, 274, 283, 292, 299, 315, 319, 325, 330, 338, 338, 343, 344, 348, 348, 363, 370, 371, 378, 379, 382, 395, 397, 401, 412, 418, 423, 432, 434, 434, 444, 461, 478, 781, 806, 850, 866, 883, 922, 980, 984, 990, 995, 996, 999, 1000, 1025, 1034, 1065], "q = (1, 0, 0)": [36, 60, 109, 109, 111, 113, 114, 121, 122, 134, 138, 147, 156, 162, 173, 188, 199, 204, 205, 219, 239, 244, 244, 245, 255, 267, 273, 288, 299, 307, 308, 322, 334, 338, 343, 346, 357, 361, 363, 371, 374, 376, 384, 394, 396, 400, 400, 413, 418, 430, 432, 434, 450, 456, 461, 470, 761, 821, 849, 860, 896, 906, 969, 972, 978, 981, 991, 1000, 1007, 1054, 1055, 1059], "q = (1/2, 1/2, 0)": [54, 60, 71, 77, 82, 91, 117, 120, 125, 128, 140, 148, 156, 159, 170, 170, 187, 191, 199, 204, 217, 226, 242, 245, 277, 278, 296, 297, 317, 318, 325, 326, 332, 338, 344, 349, 352, 352, 359, 361, 370, 374, 378, 386, 394, 400, 411, 413, 418, 422, 425, 433, 444, 451, 460, 479, 779, 797, 852, 882, 896, 899, 968, 973, 992, 996, 999, 1003, 1007, 1019, 1029, 1081], "q = (1/2, 1/2, 1/2)": [56, 66, 82, 92, 96, 105, 113, 113, 132, 132, 134, 152, 161, 165, 181, 184, 195, 199, 213, 218, 226, 244, 253, 260, 266, 268, 283, 288, 297, 309, 317, 325, 328, 331, 341, 349, 351, 358, 364, 367, 380, 380, 383, 387, 394, 402, 412, 416, 428, 430, 435, 440, 442, 451, 454, 462, 777, 787, 865, 874, 880, 912, 970, 978, 984, 990, 993, 996, 1005, 1024, 1057, 1061]}, "dispersion_cm-1": {"(ζ, 0, 0)": {"ζ = 0": [0, 0, 0, 40, 63, 89, 104, 105, 108, 114, 122, 136, 146, 156, 160, 179, 189, 194, 197, 207, 211, 215, 218, 219, 289, 298, 304, 316, 328, 328, 331, 333, 335, 339, 344, 345, 350, 352, 357, 370, 378, 379, 387, 393, 395, 405, 406, 412, 413, 415, 422, 430, 437, 450, 458, 482, 792, 801, 849, 869, 899, 904, 970, 984, 995, 995, 997, 1001, 1002, 1015, 1026, 1078], "ζ = 1/2*": [53, 53, 62, 78, 99, 107, 111, 112, 121, 128, 129, 145, 149, 163, 175, 178, 186, 193, 198, 204, 212, 215, 235, 236, 278, 291, 298, 302, 314, 318, 320, 323, 337, 341, 342, 345, 351, 357, 360, 371, 371, 378, 384, 386, 389, 405, 407, 414, 418, 425, 428, 429, 444, 450, 456, 479, 779, 810, 849, 866, 895, 907, 968, 981, 984, 986, 995, 1000, 1007, 1028, 1042, 1073], "ζ = 1": [36, 60, 109, 109, 111, 113, 114, 121, 122, 134, 138, 147, 156, 162, 173, 188, 199, 204, 205, 219, 239, 244, 244, 245, 255, 267, 273, 288, 299, 307, 308, 322, 334, 338, 343, 346, 357, 361, 363, 371, 374, 376, 384, 394, 396, 400, 400, 413, 418, 430, 432, 434, 450, 456, 461, 470, 761, 821, 849, 860, 896, 906, 969, 972, 978, 981, 991, 1000, 1007, 1054, 1055, 1059]}, "(0, ζ, 0)": {"ζ = 0": [0, 0, 0, 40, 63, 89, 104, 105, 108, 114, 123, 136, 146, 156, 160, 179, 192, 195, 197, 202, 211, 218, 219, 220, 289, 294, 313, 315, 316, 328, 331, 333, 338, 343, 345, 347, 350, 355, 357, 370, 371, 378, 379, 387, 401, 405, 406, 411, 412, 415, 422, 427, 437, 458, 462, 485, 763, 801, 849, 883, 898, 899, 970, 988, 990, 995, 997, 999, 1002, 1015, 1029, 1083], "ζ = 1/2*": [50, 56, 75, 85, 100, 106, 109, 118, 120, 125, 134, 148, 151, 157, 162, 169, 183, 193, 197, 212, 219, 221, 231, 242, 282, 291, 296, 300, 306, 313, 320, 331, 336, 339, 342, 343, 351, 354, 359, 364, 371, 379, 385, 386, 397, 405, 407, 417, 417, 422, 423, 427, 454, 456, 457, 475, 762, 806, 851, 883, 896, 897, 969, 979, 985, 989, 996, 1000, 1002, 1029, 1042, 1077], "ζ = 1": [36, 60, 109, 109, 111, 113, 114, 121, 122, 134, 138, 147, 156, 162, 173, 188, 199, 204, 205, 219, 239, 244, 244, 245, 255, 267, 273, 288, 299, 307, 308, 322, 334, 338, 343, 346, 357, 361, 363, 371, 374, 376, 384, 394, 396, 400, 400, 413, 418, 430, 432, 434, 450, 456, 461, 470, 761, 821, 849, 860, 896, 906, 969, 972, 978, 981, 991, 1000, 1007, 1054, 1055, 1059]}, "(0, 0, ζ)": {"ζ = 0": [0, 0, 0, 40, 63, 89, 104, 105, 108, 114, 122, 136, 146, 156, 160, 179, 189, 193, 197, 210, 211, 215, 218, 220, 289, 294, 298, 316, 328, 328, 331, 333, 333, 339, 343, 345, 350, 350, 357, 370, 372, 378, 387, 395, 402, 405, 406, 412, 412, 413, 422, 428, 437, 450, 458, 493, 783, 801, 849, 869, 899, 910, 970, 984, 990, 995, 997, 1002, 1015, 1016, 1026, 1068], "ζ = 1/4*": [27, 41, 49, 75, 88, 94, 95, 100, 107, 113, 137, 140, 142, 159, 167, 177, 180, 192, 197, 216, 216, 222, 231, 240, 291, 291, 294, 308, 315, 323, 329, 333, 338, 339, 340, 345, 349, 356, 357, 368, 371, 380, 382, 387, 387, 403, 409, 412, 420, 420, 423, 430, 435, 447, 459, 486, 782, 804, 849, 867, 889, 918, 974, 984, 990, 995, 998, 1000, 1003, 1025, 1029, 1067], "ζ = 1/2": [32, 57, 74, 75, 79, 86, 93, 111, 111, 131, 144, 148, 152, 157, 169, 181, 182, 200, 204, 217, 217, 232, 239, 263, 274, 283, 292, 299, 315, 319, 325, 330, 338, 338, 343, 344, 348, 348, 363, 370, 371, 378, 379, 382, 395, 397, 401, 412, 418, 423, 432, 434, 434, 444, 461, 478, 781, 806, 850, 866, 883, 922, 980, 984, 990, 995, 996, 999, 1000, 1025, 1034, 1065]}}, "density_of_states": {"bin_width_cm-1": 100, "percent_of_modes": [7, 18, 14, 23, 15, 0, 0, 2, 5, 9, 6]}, "mean_frequency_cm-1": 426, "mean_frequency_by_element_cm-1": {"Mg": 298, "Cr": 456, "O": 451}, "debye_temperature_of_the_mean_frequency_K": 818, "widest_gap_cm-1": 261, "branch_groups": [{"branches": 56, "range_cm-1": [0, 500], "kinetic_energy_percent": {"O": 64, "Mg": 21, "Cr": 15}}, {"branches": 2, "range_cm-1": [761, 821], "kinetic_energy_percent": {"O": 74, "Cr": 26}}, {"branches": 4, "range_cm-1": [847, 932], "kinetic_energy_percent": {"O": 77, "Cr": 23}}, {"branches": 10, "range_cm-1": [966, 1087], "kinetic_energy_percent": {"O": 76, "Cr": 23}}], "zero_point_energy_meV_per_atom": 79.3, "vibrational_free_energy_meV_per_atom": {"50 K": 79, "100 K": 78, "200 K": 69, "298 K": 53, "600 K": -28, "1000 K": -188}, "vibrational_entropy_J_per_K_mol_atoms": {"50 K": 1.3, "100 K": 4.6, "200 K": 12.0, "298 K": 18.3, "600 K": 32.4, "1000 K": 44.3}, "isochoric_heat_capacity_J_per_K_mol_atoms": {"50 K": 2.7, "100 K": 7.3, "200 K": 14.1, "298 K": 17.7, "600 K": 22.2, "1000 K": 23.9}, "isochoric_specific_heat_at_298_K_J_per_g_K": 0.756, "mean_on_site_force_constant_N_per_m": {"Mg": 140, "Cr": 1016, "O": 284}, "rms_displacement_along_one_axis_at_298_K_Å": {"Mg": 0.082, "Cr": 0.076, "O": 0.124}, "rms_displacement_along_one_axis_at_0_K_Å": {"Mg": 0.052, "Cr": 0.039, "O": 0.066}, "rms_displacement_by_axis_at_298_K_Å": {"Mg": {"a": 0.082, "b": 0.083, "c": 0.08}, "Cr": {"a": 0.076, "b": 0.079, "c": 0.071}, "O": {"a": 0.125, "b": 0.134, "c": 0.108}}}, "ground_state": {"method": "r²SCAN", "program": "dft", "energy_above_hull_meV_per_atom": 14, "magnetic_order": "none"}, "notes_on_the_results": {"notes": ["The zone's boundary is listed only where a wave doubles the cell. The softest mode there has 92% of its kinetic energy on O. O moves furthest.", "The remaining notes are on the crystal's structure and ground state.", "The crystal lies 14 meV per atom above another structure of this formula, one from the Materials Project in space group Cmcm."]}, "run_times": {"this_property": ["r²SCAN single point (24 atoms, 4×4×4 k-mesh): 37 s on 4 vCPUs (AMD EPYC).", "r²SCAN single point, 176 runs: from 11 s (24 atoms, 4×4×4 k-mesh) to 45 s (48 atoms, 32 k-points) on 16 vCPUs, summing to 72 min.", "r²SCAN DFPT permittivity and Born charges with their ground state (24 atoms, 50 k-points, further k-points of its own for the field's response): 57 s on 4 vCPUs (Intel Xeon 6975P-C).", "phonopy, phonon spectrum and thermal properties from given force constants (24 atoms): 18 s on 4 vCPUs (Intel Xeon).", "phonopy, phonon density of states from given force constants (24 atoms): 5 s on 4 vCPUs (Intel Xeon).", "phonopy, phonon dispersion from given force constants (24 atoms): 2 s on 4 vCPUs (Intel Xeon).", "Together these used 19 vCPU-hours."]}}